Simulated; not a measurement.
{"formula": "LaCu2Zn4", "space_group": "I4/mmm", "property": "relaxed structure and formation energy", "method": {"name": "r²SCAN", "program": "dft", "known_error": "On alloys and other crystals with few anions or none in our tests, it missed measured formation enthalpies by 0.05 eV per atom and volumes by 1.5% on average. Its competing phases and elements may have used any of our builds. Put on one zero, their energies agreed within 0.13 meV per atom in nine of ten, but about one magnetic run in fifty ended in another state."}, "notes": ["A learned potential took the relaxation's first steps, and DFT finished it. No distortion of lower symmetry was looked for, except any that an order of spins or orbitals brings, so the crystal may be unstable against one.", "The hull is built from a list of measured and predicted phases of these elements, in the same method. Most of those were relaxed by a learned potential and then loosely by DFT, which in a few left the potential's cell as it was.", "In our tests the cohesive energies of 22 transition metals missed by 0.4 eV per atom on average, and a compound carries its elements' errors in proportion.", "The states at the Fermi level are averaged over about 0.1 eV.", "The formation energy is relative to double hcp La, fcc Cu and hcp Zn.", "Our list of phases has no other structure of this formula, so none was compared."], "values": {"formation_energy_eV_per_atom": -0.213, "energy_above_hull_meV_per_atom": 95, "cohesive_energy_eV_per_atom": 2.73, "band_gap_eV": 0.0, "states_at_fermi_level_per_eV_per_atom": 0.31, "unenhanced_sommerfeld_coefficient_mJ_per_K2_per_mol_of_atoms": 0.74, "density_g_per_cm3": 7.76, "volume_Å3_per_atom": 16.13, "magnetic_order": "none", "dimensions_of_bonding": 3, "is_polar": false, "nearest_neighbours_Å": {"Zn–Zn": 2.54, "Cu–Cu": 2.56, "La–Zn": 2.9}, "neighbours": {"La": "12 Zn (4 at 2.90 and 8 at 3.13 Å)", "Cu": "2 Cu at 2.56 Å and 8 Zn at 2.73 Å", "Zn": "4 Zn (2 at 2.54 and 2 at 2.78 Å), 4 Cu at 2.73 Å and 3 La (1 at 2.90 and 2 at 3.13 Å)"}, "shortest_distances_of_other_pairs_Å": {"La–Cu": 3.56}, "lowest_mixture_of_other_formulas": [{"formula": "LaCu2Zn3", "space_group": "P6/mmm", "share_of_atoms": 0.714, "formation_energy_eV_per_atom": -0.313, "structure_is_by_analogy": true}, {"formula": "LaCu2Zn9", "space_group": "I4_1/amd", "share_of_atoms": 0.286, "formation_energy_eV_per_atom": -0.292, "structure_is_from": "Alexandria"}], "energy_above_that_mixture_meV_per_atom": 95}, "structure": {"cell": {"a": 6.645, "c": 5.115}, "sites": [["La", "2a", 0, 0, 0], ["Cu", "4d", 0, 0.5, 0.25], ["Zn", "8h", 0.3087, 0.3087, 0]], "relaxed_in": "r²SCAN", "before_relaxation": {"source": "a calculated one from the Alexandria database", "space_group": "I4/mmm", "cell": {"a": 6.725, "c": 5.168}, "sites": [["La", "2a", 0, 0, 0], ["Cu", "4d", 0, 0.5, 0.25], ["Zn", "8h", 0.3083, 0.3083, 0]]}}, "notes_on_the_results": {"notes": ["No lower state came from starting with parallel spins."]}, "run_times": {"relaxation_and_ground_state": ["The learned potential PET-MAD, first guess at the structure, which DFT may not use (7 atoms): 10 s on 4 vCPUs (AMD EPYC).", "r²SCAN single point, 5 runs (7 atoms): from 4 s (7×7×7 k-mesh, light settings) to 17 s (768 k-points) on 4 vCPUs (Intel Xeon), summing to 49 s.", "r²SCAN relaxation (7 atoms, 320 k-points, 5 steps): 14 s on 4 vCPUs (Intel Xeon).", "r²SCAN single point with band energies (7 atoms, 360 k-points, bands at 216 k-points): 32 s on 4 vCPUs (Intel Xeon).", "Together these used 7.0 vCPU-minutes."]}}